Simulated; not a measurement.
{"formula": "Gd3Ni13B2", "space_group": "P6/mmm", "property": "electric field gradients and quadrupole couplings", "method": {"name": "r²SCAN", "program": "our DFT code", "known_error": "In our tests on 74 crystals, none a known magnet or with a U, 83 quadrupole couplings lay typically 10% from the measured ones, but small ones can be far off, and in four salts with nearly degenerate d orbitals Fe's Mössbauer splittings were mostly 1.6 to 3 times too large."}, "notes": ["The gradients are for atoms at rest. Vzz is the tensor's principal value of largest size. A coupling is the size of eQVzz/h, for the isotope's tabulated quadrupole moment Q (Stone, IAEA, INDC(NDS)-0833, 2021). A site's number counts its element's sites in the structure's order.", "Spin–orbit coupling is left out, which can move the gradients at and beside Gd. In our tests it moved some heavy elements' by next to nothing, and Bi's in Bi₂Se₃ by over half.", "The gradient at Gd1 and Gd2 is less sure than the known error says: in our tests on three metals, Gd's was 0.4 to 1.6 times the measured one.", "The gradients are those of the magnetic state, whose order, uneven filling of the orbitals or slight distortion can give a site a gradient or an asymmetry that the structure's symmetry forbids. Where it makes a site's atoms differ, the largest is given. An NQR line leaves out the hyperfine field of that order, which would split it.", "The remaining notes are on the crystal's structure and ground state.", "r²SCAN can give a metal moments that are too large, or that the real one lacks, and can choose the wrong order."], "caution": "Some of these results are doubtful; see the notes after them.", "structure": {"cell": {"a": 4.931, "c": 10.804}, "sites": [["Gd", "1a", 0, 0, 0], ["Gd", "2e", 0, 0, 0.3275], ["Ni", "3g", 0.5, 0, 0.5], ["Ni", "4h", "1/3", "2/3", 0.3197], ["Ni", "6i", 0.5, 0, 0.1336], ["B", "2c", "1/3", "2/3", 0]], "relaxed_in": "r²SCAN", "starting_structure": "a calculated one from the Open Quantum Materials Database"}, "values": {"sites": {"Gd1": {"Vzz_1e21_V_per_m2": 20.8, "asymmetry": 0.0, "isotope": "155Gd", "quadrupole_coupling_size_MHz": 639, "highest_NQR_line_MHz": 320}, "Gd2": {"Vzz_1e21_V_per_m2": 12.5, "asymmetry": 0.0, "isotope": "155Gd", "quadrupole_coupling_size_MHz": 385, "highest_NQR_line_MHz": 192}, "Ni1": {"Vzz_1e21_V_per_m2": -1.03, "asymmetry": 0.6, "isotope": "61Ni", "quadrupole_coupling_size_MHz": 4.03, "highest_NQR_line_MHz": 2.14}, "Ni2": {"Vzz_1e21_V_per_m2": -0.11, "asymmetry": 0.0, "isotope": "61Ni", "quadrupole_coupling_size_MHz": 0.437, "highest_NQR_line_MHz": 0.219}, "Ni3": {"Vzz_1e21_V_per_m2": -3.59, "asymmetry": 0.09, "isotope": "61Ni", "quadrupole_coupling_size_MHz": 14.1, "highest_NQR_line_MHz": 7.04}, "B": {"Vzz_1e21_V_per_m2": -0.6, "asymmetry": 0.0, "Vzz_axis": "along c", "isotope": "11B", "quadrupole_coupling_size_MHz": 0.585, "highest_NQR_line_MHz": 0.293}}}, "ground_state": {"method": "r²SCAN", "program": "our DFT code", "energy_above_hull_meV_per_atom": 3, "magnetic_order": "ferrimagnetic"}, "notes_on_the_results": {"notes": ["By Löwdin's projections, B's p orbital along the axis of Vzz holds 1.02 electrons, and the two across it 0.89 each on average. These counts move charge from anions to cations, so they compare only between sites with like neighbours, and to about 0.03 electron. In our tests an imbalance of under 0.2 electron followed the gradient poorly.", "The gradient at Ni1, Ni2 and Ni3 is less sure than the known error says. In our repeats of gradients over 0.3 × 10²¹ V/m² that passed our other checks, our DFT code's and VASP's sizes differed by over a quarter at 17 of 48 sites of Ni and 12 of 44 of Ir, against 4% of all others.", "At Gd1, Gd2, Ni1, Ni2 and Ni3, a coarser mesh of k-points may change the gradient by up to a quarter, or by 0.04 × 10²¹ V/m² where it is small."]}, "run_times": {"this_property": ["Our DFT code, r²SCAN single point with electric field gradients, 2 runs (18 atoms, spin-polarised): 51 s (500 k-points) and 89 s (1,014 k-points) on 16 vCPUs (AMD EPYC).", "Our DFT code, r²SCAN single point (18 atoms, 500 k-points, spin-polarised): 61 s on 16 vCPUs (AMD EPYC).", "Together these used 54 vCPU-minutes."]}}